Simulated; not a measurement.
{"step": "CH3NH* → CH2NH* + H*", "face": "NiAl(100)", "about": "Part of a network of reactions for the thermal atomic layer deposition of NiAl on itself. The slab was cut from the crystal at rev-vdW-DF2's lattice (a = 2.881 Å), and is 8.6 Å thick, with its lowest 57% of atoms held and Al outermost. In rev-vdW-DF2 its surface energy is 26% above that of the lowest face that was tried, (110), at chemical potentials midway between those of the film's equilibria with its two neighbouring solids. In rev-vdW-DF2's tests of this slab with Cl, CO and an adatom, a finer k-mesh than the energies' moved an energy of adsorption by up to 0.02 eV (1.4%), a wider cell (where the site was the same) by 0.007 eV (0.4%), and more held layers by 0.03 eV (1.9%), where the percentages are of those energies' mean size.", "method": "Plane-wave PAW DFT in our DFT code. rev-vdW-DF2 made the structures and vibrations, from starts that learned potentials proposed, and r²SCAN+rVV10, optB88-vdW and RPBE are single points on those structures. optB88-vdW is close kin to rev-vdW-DF2, so their agreement shows little, and RPBE has no dispersion, so it binds large fragments too weakly. A star marks what is adsorbed. Each fragment is alone in its cell on a clean face, where a film that grows is crowded and rough. Energies are electronic, with no zero-point energy unless they say so. The slab is Al48Ni36, with its lowest 48 atoms held, in a cell of 1.00 nm² by 25 Å, with a dipole correction. Its k-mesh is 2×2 shifted for structures and 3×3 shifted for energies, which are extrapolated from a Gaussian smearing of 0.2 eV. Each energy had a search for lower electronic states. rev-vdW-DF2's also tested for a magnet, and the other methods have spin only where it found one. Wavenumbers are with the slab held still, so by the reduced mass the stretch of a bond to one of its atoms is too low, by up to about half where that atom is much the lighter. Reactants and products are each at their lowest found, and apart, from runs that aren't among those timed here. Atoms count as bonded within 1.22 times the sum of their covalent radii plus 0.1 Å, and hollows of different stacking aren't told apart.", "search": "The learned potential PET-MAD began 18 scans and 40 guesses with the bonds half made, and refined the lowest, which it also tried at 24 other places. Another learned potential climbed from 32 copies of the lowest tops. DFT tried 2 of the lowest paths, and a lower one may exist. Moves between sites and conformers are taken to be faster than the step. One calculator jumped between all these structures, which is the likely cause of any warning on its trajectory's energy.", "known_errors": ["Against 15 barriers of small molecules on Ru, Rh, Ir and NiAl, derived from measurements (three are those of functionals that match molecular beams, one of them RPBE), the mean absolute error was 0.41 eV (46% of the mean size) in rev-vdW-DF2, 0.50 (55%) in r²SCAN+rVV10, 0.35 (39%) in optB88-vdW and 0.16 (18%) in RPBE. On average rev-vdW-DF2 put the 7 from the gas 0.56 eV (77%) too low, the 5 splittings on the surface 0.29 eV (31%) too low and the 3 recombinations 0.28 eV (22%) too high. In rev-vdW-DF2, 29 differences between them of over 0.2 eV (0.87 on average) were 58% off, and 86% had the right sign. So rev-vdW-DF2 missed our pass mark (0.2 eV and 25%, with differences under 50% off and 85% right in sign). RPBE met it. Trends between faces are barely tested. No measured case had a halogen, a precursor or a large ligand, or was on Mo or a silicide.", "A random 162 steps were searched again on PET-MAD alone, about three times as hard and from another seed. In rev-vdW-DF2 its top was over 0.1 eV lower (about 14% of a typical barrier) in 24, and that much higher in 11. Only 10 of the lower ones were converged saddles that lead to the products, and those were at most 0.5 eV lower.", "As a test of the program alone, VASP made r²SCAN+rVV10 single points on the same structures for 1099 steps of smaller fragments without spin. Its barriers differed from our DFT code's by a mean 0.004 eV (0.6% of their mean size), and by at most 0.03."], "outcome": "The top is a saddle that was converged on DFT's forces, with a negative curvature along its mode. DFT relaxations from its two sides gave the structures before and after it. Those could stop at 0.05 eV/Å, so either may be a shelf and no true minimum.", "top_above_the_reactants_eV": {"rev-vdW-DF2": 1.17, "r²SCAN+rVV10": 1.23, "optB88-vdW": 1.15, "RPBE": 1.2, "range": "0.08 eV, 7% of their mean size (0.08 eV without RPBE)"}, "reaction_energy_eV": {"rev-vdW-DF2": -0.16, "r²SCAN+rVV10": -0.19, "optB88-vdW": -0.22, "RPBE": 0.0, "range": "0.22 eV, 154% of their mean size (0.06 eV without RPBE)", "signs": "too near zero to tell"}, "rates": {"about": "By transition-state theory, at kT/h over the highest in free energy of the top and the two sides, with no tunnelling, diffusion or count of equivalent paths. Where two fragments meet, a constant is per site, and is to be multiplied by both coverages. The adsorbate's atoms vibrate harmonically on a rigid slab, with imaginary modes and those under 50 cm⁻¹ raised to that, which understates the entropy of what is loosely bound.", "°C": [200, 300, 400], "forward": {"rev-vdW-DF2_zero_point_change_to_the_top_eV": -0.16, "rev-vdW-DF2_prefactor_over_the_top_at_300_°C_per_s": "5.5e+12", "log10_rate_constant_per_s": {"rev-vdW-DF2": [1.9, 3.9, 5.2], "r²SCAN+rVV10": [1.2, 3.3, 4.7], "optB88-vdW": [2.1, 4.0, 5.3], "RPBE": [1.6, 3.6, 5.0], "range": [0.9, 0.7, 0.6], "range_without_RPBE": [0.9, 0.7, 0.6]}}, "backward": {"rev-vdW-DF2_zero_point_change_to_the_top_eV": 0.0, "rev-vdW-DF2_prefactor_over_the_top_at_300_°C_per_s": "1.8e+13", "log10_rate_constant_per_s": {"rev-vdW-DF2": [-0.9, 1.6, 3.4], "r²SCAN+rVV10": [-2.0, 0.7, 2.6], "optB88-vdW": [-1.5, 1.1, 3.0], "RPBE": [0.4, 2.7, 4.3], "range": [2.4, 2.0, 1.7], "range_without_RPBE": [1.1, 0.9, 0.8]}}}, "in_rev-vdW-DF2": {"apart": {"CH3NH*": "N to 2 Al", "CH2NH*": "C to 1 Al; N to 2 Al", "H*": "H to 1 Al"}, "along_the_path": {"before": {"eV_against_the_top_on_the_structures_mesh": -1.18, "parting_C1–H4_Å": 1.1, "bonded": "N to 2 Al"}, "top": {"eV_against_the_top_on_the_structures_mesh": 0.0, "parting_C1–H4_Å": 1.93, "bonded": "H to 1 Al; N to 1 Al"}, "after": {"eV_against_the_top_on_the_structures_mesh": -0.09, "parting_C1–H4_Å": 2.85, "bonded": "H to 1 Al; N to 1 Al"}}, "at_the_top": {"bonds_to_the_slab_Å": {"H4–Al(s)": [1.67], "N5–Al(s)": [1.94]}, "own_bonds_Å": {"C1–H2": 1.09, "C1–H3": 1.09, "C1–N5": 1.31, "N5–H6": 1.03}, "bader_charge_e": -0.93, "bader_charges_e": {"C1": 0.59, "H2": 0.06, "H3": 0.06, "H4": -0.61, "N5": -1.4, "H6": 0.36}, "work_function_eV": {"clean": 4.22, "with_it": 3.66}, "largest_move_of_a_slab_atom_Å": 0.12, "wavenumbers_cm-1": "216i 108 183 248 344 418 571 643 905 997 1062 1335 1350 1462 1529 3003 3109 3361", "structure_Å": "C1 0.00 0.00 2.67; H2 0.49 0.05 3.65; H3 -0.67 0.81 2.38; H4 1.29 1.13 1.77; N5 -0.04 -1.12 1.99; H6 0.54 -1.87 2.38; Al(s) 1.36 1.30 0.11; Al(s) -0.32 -1.17 0.07"}}, "run_times": ["a search for a fragment's poses with the learned potential PET-MAD (90 atoms): 161 s on 16 vCPUs (Intel Xeon).", "a search for a step's saddles with the learned potential PET-MAD (90 atoms): 1,874 s on 16 vCPUs (AMD EPYC).", "rev-vdW-DF2 search for a saddle and its ends in our DFT code, with the learned potential PET-MAD choosing the steps (90 atoms): 1,197 s on 16 vCPUs (Intel Xeon).", "rev-vdW-DF2 relaxation of a slab in our DFT code (84 atoms): 53 s on 16 vCPUs (Intel Xeon).", "rev-vdW-DF2 single point on a slab in our DFT code, with a search for lower electronic states, 3 runs (84 to 90 atoms): 25 to 516 s each on 16 vCPUs (AMD EPYC, Intel Xeon).", "r²SCAN+rVV10 single point on a slab in our DFT code, with a search for lower electronic states, 2 runs (84 to 90 atoms): 169 to 214 s each on 16 vCPUs (AMD EPYC, Intel Xeon).", "optB88-vdW single point on a slab in our DFT code, with a search for lower electronic states, 2 runs (84 to 90 atoms): 37 to 60 s each on 16 vCPUs (AMD EPYC, Intel Xeon).", "RPBE single point on a slab in our DFT code, with a search for lower electronic states, 2 runs (84 to 90 atoms): 57 to 58 s each on 16 vCPUs (AMD EPYC, Intel Xeon).", "searches for saddles and their ends with a learned potential, and not DFT (90 atoms): 13 s on one shared H100.", "rev-vdW-DF2 force constants of an adsorbate by finite differences in our DFT code (90 atoms): 1,506 s on 16 vCPUs (Intel Xeon)."]}